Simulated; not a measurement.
{"formula": "Nb5Ni4P4", "space_group": "I4/m", "property": "phonon-limited electrical resistivity", "method": {"name": "Harmonic phonons and their coupling to the electrons by linear response in r²SCAN, without spin–orbit coupling, and then the Boltzmann equation, whose result our own script scales to the converged plasma energy", "program": "dft", "known_error": "In our tests it gave 0.35 to 1.6 times the measured resistivities of 37 compounds, and typically 0.85 times."}, "notes": ["The mesh of phonons stands for a supercell 18 Å wide. The electrons' smearing of 0.4 eV, with which the phonons were calculated, can hide a weak charge-density wave. For the sums over the Fermi surface, the phonons and their coupling were interpolated onto a much denser mesh.", "The resistivity that is given without an axis is the inverse of the conductivity's mean over directions, the mean free path is a mean too, and the plasma energy a root mean square.", "The mean free path isn't scaled to the converged plasma energy, and its convergence with the mesh for the Fermi surface wasn't checked. With an eighth of the points on the mesh for the Fermi surface, the resistivity comes out within 1%, and the wire's differs by under 1%. The full mesh's density of states is within 3% of the converged one. The phonons' own mesh wasn't refined.", "In our tests on 20 superconductors, λ in r²SCAN was typically 1.5 times the value inferred from experiment."], "structure": {"cell": {"a": 9.93, "c": 3.511}, "sites": [["Nb", "2a", 0, 0, 0], ["Nb", "8h", 0.3054, 0.3689, 0], ["Ni", "8h", 0.1097, 0.5845, 0], ["P", "8h", 0.0551, 0.2607, 0]], "relaxed_in": "r²SCAN", "starting_structure": "a calculated one from the Materials Project"}, "values": {"resistivity_300K_microohm_cm": 53, "resistivity_by_axis_300K_microohm_cm": {"a": 58, "c": 46}, "resistivity_rise_300K_percent_per_K": 0.39, "resistivity_77K_microohm_cm": 5.9, "resistivity_of_8nm_wire_along_best_of_three_axes_300K_microohm_cm": 71, "current_weighted_mean_free_path_300K_nm": 4.7, "drude_lifetime_300K_fs": 15, "electronic_thermal_conductivity_by_wiedemann_franz_300K_W_per_m_K": 14, "plasma_energy_eV": 2.4, "plasma_energy_by_axis_eV": {"a": 2.3, "c": 2.6}, "root_mean_square_fermi_speed_1e6_m_per_s": 0.27, "states_of_both_spins_at_fermi_level_per_eV_per_atom": 0.41, "electron_phonon_coupling_lambda": 0.28, "transport_electron_phonon_coupling": 0.29, "phonon_energy_below_which_half_of_the_transport_coupling_lies_meV": 22, "phonon_energy_below_which_half_of_the_resistivity_at_77K_lies_meV": 20}, "ground_state": {"method": "r²SCAN", "program": "dft", "energy_above_hull_meV_per_atom": 0, "magnetic_order": "none"}, "notes_on_the_results": {"notes": ["In μΩ cm, the resistivity is 1207 times the transport coupling, λ_tr, over the square of the plasma energy in eV, times 0.91 for how fully 300 K excites the phonons, and times 1.00 for the rest: the current favours the states that scatter least, and the bands change within kT of the Fermi level. The rise with temperature and the value at 77 K are by Ziman's formula, which at 77 K lay 10 to 80% above the full Boltzmann equation in our tests.", "The wire is a square one along c, the best of three directions at right angles, whose walls scatter every electron diffusely. Wires in other directions may differ: in our two tests on cubic metals, they gave up to 7% more in NiAl, and about twice as much in ReO₃."]}, "run_times": {"this_property": ["r²SCAN single point (13 atoms, 81 k-points): 8 s on 4 vCPUs (AMD EPYC).", "r²SCAN single point (13 atoms, 648 k-points): 10 s on 16 vCPUs (AMD EPYC).", "r²SCAN relaxation (13 atoms, 324 k-points, 2 steps): 8 s on 16 vCPUs (AMD EPYC).", "r²SCAN DFPT electron–phonon coupling with its ground state, Boltzmann resistivity and Eliashberg equations (13 atoms, 192 k-points, 24-point q-mesh, 3,000-point fine k- and q-mesh): 24 min on 60 vCPUs (Intel Xeon).", "Together these used 24 vCPU-hours."]}}